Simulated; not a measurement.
{"formula": "BiCdO2Cl", "space_group": "P2_1/m", "property": "the band gap in LAK, TASK, mTASK or HLE17, semilocal stand-ins for a hybrid", "method": {"name": "a meta-GGA made for gaps, starting from the crystal as relaxed in r²SCAN+rVV10", "program": "VASP 6.6.1", "settings": {"functional": "LAK"}, "run_in": "LAK", "in_general": "Each meta-GGA is self-consistent on the ground state's structure and magnetic order, without spin–orbit coupling. In our tests against measured gaps, mean errors for s–p semiconductors and wide-gap insulators were: TASK +0.1 and −0.5 eV, mTASK +0.4 and +0.5, LAK −0.2 and −2.4, HLE17 −0.3 and −1.7, and r²SCAN −0.6 and −2.5. All were low for oxides with empty d shells, and TASK averaged −0.7 in oxides and fluorides. VASP gives the levels, and our own scripts find the band edges. Any check in GPAW calls Libxc through a wrapper of our own for LAK and HLE17, and makes some of its PAW files afresh."}, "structure": {"cell": {"a": 6.035, "b": 4.132, "c": 7.586, "beta": 101.66}, "sites": [["Bi", "2e", 0.193, 0.25, 0.406], ["Cd", "2e", 0.1616, 0.25, 0.9083], ["O", "2e", 0.956, 0.25, 0.5921], ["O", "2e", 0.9876, 0.25, 0.1467], ["Cl", "2e", 0.5448, 0.25, 0.8171]], "relaxed_in": "r²SCAN+rVV10", "starting_structure": "a measured one from the Crystallography Open Database"}, "values": {"band_gap_in_LAK_in_eV": 3.64, "excess_of_the_least_direct_gap_over_the_band_gap_in_LAK_in_eV": 0.08}, "notes_on_the_results": {"notes": ["Band gap in LAK, by VASP, on the structure that r²SCAN+rVV10 gave: 3.64 eV, indirect, from a point near k = (0.16, 0, 0.22) to the zone-boundary point k = (0, 0, 0.5). At their nearest, the two edges' k-points lie 0.26 Å⁻¹ apart. The least direct gap is 3.72 eV, at the zone-boundary point k = (0, 0, 0.5). Here k is in the reciprocal axes of the conventional cell.", "Band gap in r²SCAN+rVV10 itself, by our DFT code in the ground state: 3.47 eV, indirect, from a point near k = (0.19, 0, 0.23) to the zone-boundary point k = (0, 0, 0.5)."]}, "run_times": {"this_calculation": ["VASP, LAK ground state and band-edge search (10 atoms, 48 k-points): 4.0 min on 16 vCPUs (Intel Xeon)."]}}